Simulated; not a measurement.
{"formula": "Li4BeN2", "space_group": "R-3m", "property": "spin–orbit splittings at the band edges", "method": {"name": "r²SCAN with spin–orbit coupling", "program": "dft", "known_error": "In our tests on 11 semiconductors with no atom heavier than tellurium, r²SCAN's split-off energies were typically 5% under the measured ones (in Carrier and Wei, arXiv:cond-mat/0403409), while its gaps are usually too narrow, and its spin splittings have had only one test against measurement (Sakano et al., arXiv:1205.3005)."}, "notes": ["The bands, and so the gap, were made self-consistent with spin–orbit coupling, with no atom moved.", "The crystal has an inversion, which with time reversal keeps every level twofold, so no band's spins are split.", "Coordinates of k are in the reciprocal axes of the conventional cell.", "The remaining notes are on the crystal's structure and ground state.", "The gap in r²SCAN is typically 20 to 30% too narrow, by our tests."], "structure": {"cell": {"a": 3.591, "c": 17.372}, "sites": [["Li", "6c", 0, 0, 0.2042], ["Li", "6c", 0, 0, 0.4079], ["Be", "3a", 0, 0, 0], ["N", "6c", 0, 0, 0.0879]], "relaxed_in": "r²SCAN", "starting_structure": "a calculated one, made by putting other elements into a structure from the Materials Project or the Crystallography Open Database and relaxing it with the learned potential PET-OMat"}, "values": {"r²SCAN_gap_without_the_coupling_eV": 2.5, "r²SCAN_gap_with_the_coupling_eV": 2.49, "valence_top_at": "zone-boundary point k = (0, 0, 1.5)", "conduction_bottom_at": "zone-boundary point k = (0.5, 0, 0.5)", "valence_spin_splitting_meV": 0, "valence_spin_splitting_coefficient_α_eV_Å": 0, "conduction_spin_splitting_meV": 0, "conduction_spin_splitting_coefficient_α_eV_Å": 0}, "ground_state": {"method": "r²SCAN", "program": "dft", "energy_above_hull_meV_per_atom": 0, "magnetic_order": "none"}, "notes_on_the_results": {"notes": ["Without the coupling, neither edge is a threefold level that lies clear of the other bands, so no split-off energy is given."]}, "run_times": {"this_property": ["r²SCAN+SOC single point with band energies (7 atoms, 196 k-points, with a search for the band edges over many further k-points): 6 s on 16 vCPUs (AMD EPYC)."]}}